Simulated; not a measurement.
{"formula": "CsGdHgTe3", "space_group": "Cmcm", "property": "effective masses", "method": {"name": "r²SCAN+rVV10 without spin–orbit coupling or phonons, as the bare bands' conductivity masses, averaged over each edge's carriers at 300 K", "program": "The DFT code and BoltzTraP2 26.3.1", "known_error": "We have no test on magnets, whose masses depend strongly on the functional."}, "notes": ["A carrier's mass is the harmonic mean over directions.", "The distance to the next band is the least at one k-point, among the states within 0.1 eV of the edge.", "Spin–orbit coupling on its heavy atoms can change the masses markedly.", "The moments are held in their order, which a real crystal may have lost at 300 K. Another order, even of nearly the same energy, can halve or double a heavy mass.", "The remaining notes are on the crystal's structure and ground state.", "The gap in r²SCAN+rVV10 is typically 20 to 30% too narrow, by our tests.", "With spin–orbit coupling a gap in r²SCAN+rVV10 is usually too narrow, so it needn't be nearer the real one than the gap without.", "r²SCAN+rVV10 can choose the wrong magnetic order, or give one to a crystal that really has none."], "caution": "The crystal's structure or ground state is in some doubt; see the notes after the results.", "values": {"electron_mass_mₑ": 0.36, "electron_masses_by_direction_mₑ": {"along a": 0.22, "along c": 0.39, "along b": 0.76}, "electron_density_of_states_mass_mₑ": 0.36, "effective_density_of_conduction_states_at_300_K_per_cm3": 5.4e+18, "distance_to_the_next_conduction_band_of_its_spin_eV": 0.25, "hole_mass_mₑ": 0.49, "hole_masses_by_direction_mₑ": {"along a": 0.21, "along c": 1.1, "along b": 2.3}, "hole_density_of_states_mass_mₑ": 0.74, "effective_density_of_valence_states_at_300_K_per_cm3": 1.6e+19, "distance_to_the_next_valence_band_of_its_spin_eV": 0.08}, "structure": {"cell": {"a": 4.509, "b": 16.68, "c": 11.799}, "sites": [["Cs", "4c", 0, 0.25, 0.25], ["Gd", "4a", 0, 0, 0], ["Hg", "4c", 0, 0.5445, 0.25], ["Te", "4c", 0, 0.9351, 0.25], ["Te", "8f", 0, 0.3731, 0.5444]], "relaxed_in": "r²SCAN+rVV10", "starting_structure": "a calculated one, made by putting other elements into a structure from the Materials Project or the Crystallography Open Database and relaxing it with the learned potential PET-OMat"}, "ground_state": {"method": "r²SCAN+rVV10", "program": "dft", "energy_above_hull_meV_per_atom": 0, "magnetic_order": "antiferromagnetic"}, "notes_on_the_results": {"notes": ["The magnetic cell is twice as large as the crystal's primitive cell. That folds the bands, so the next band can be the same one, brought from another wavevector.", "The remaining notes are on the crystal's structure and ground state.", "The ground state's band edges weren't searched for again with spin–orbit coupling, so its gap with that may be too wide."]}, "run_times": {"this_property": ["r²SCAN+rVV10 single point with band energies, 6 runs (24 atoms, 72 k-points, spin-polarised): from 1.7 min (bands at 24 k-points) to 9.4 min (bands at 320 k-points) on 16 vCPUs, summing to 30 min.", "BoltzTraP2, band interpolation and Boltzmann transport (24 atoms, 42 bands, 656 irreducible k-points): 19 s on 4 vCPUs (AMD EPYC).", "Together these used 7.9 vCPU-hours."]}}